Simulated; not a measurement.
{"material": "amorphous Ta₀.₈Sr₀.₂O₂.₂ on GaN", "family": "amorphous insulators on GaN and silicon carbide", "design": {"channel": "GaN", "host": "Ta", "guest": "Sr", "share": 0.2, "nitrogen": 0}, "what": "one cell of amorphous Ta₀.₈Sr₀.₂O₂.₂", "formula": "Sr6Ta24O66", "method": "Quenched from the melt with the learned potential PET-MAD, which also gave the vibrations, and relaxed with its cell in r²SCAN (our DFT code). The gap with vibrations is from one snapshot, so its difference from the gap at rest is noisy. A gap is at Γ. It passes over one filled level for every 20 anions, and up to as many empty ones that are spread over fewer than ten atoms. The optical permittivity is from r²SCAN in VASP.", "check_against_measurements": {"summary": "Barriers for holes were compared with 18 photoemission values from three groups, mostly of simple oxides on GaN. A change of insulator within one group's values was 0.63 eV off, against 1.03 eV for predicting no change, but among the metal oxides alone it was hardly better than predicting no change. Barriers for electrons failed the same check (1.6 eV off, no better than no change), and oxynitrides, the interface's own dipole and the other properties are unchecked.", "properties": {"barrier for holes": {"bar": "missed, with an error in a change of 0.63 eV, where 0.5 was allowed and predicting no change gives 1.03", "least_change_taken_as_resolved": "0.65 eV"}}, "failed": {"barrier for electrons": "an error in a change of 1.63 eV, against a bar of 0.50 and 1.60 for predicting no change"}}, "known_limit": "Against 12 measured cases on GaN and SiC, ten of this method's conduction edges were within about 0.8 eV, as often high as low. MgO's was about 3 eV too low, and that of an oxide of Al and Ti 1.5 eV too high. So a change in the barrier for electrons between insulators was no better than predicting none.", "caveats": ["By our own rule, a cell is partly crystallised if its cations' strongest Bragg peak is over half a perfect crystal's. Glassy ones have 0.15 to 0.4 of it, and some lie between.", "The hybrid's gaps of these glasses can miss those of real films by about 2 eV either way. Silica's is 9.9 eV against a measured 8.9 (Afanas'ev and Stesmans, 2000), and MgO's barriers on GaN are 2.3 eV for holes and 0.1 for electrons, against a measured 1.2 and 2.8 (Supardan and colleagues, 2019)."], "quench_ps": 13.8, "partly_crystallised": false, "density_g_cm3": 6.386, "optical_permittivity_zz": 3.6, "gap_ev": {"r2scan": 4.051, "hse06": 5.13, "dielectric_dependent_pbe0": 6.159, "dielectric_dependent_pbe0_with_vibrations": 6.009}, "cations": {"Sr": {"anions_around": 6.833, "median_bond_angstrom": 2.59}, "Ta": {"anions_around": 5.542, "median_bond_angstrom": 1.958}}, "largest_force_left_ev_angstrom": 0.034, "structure_from_learned_potential": {"lattice_angstrom": [[11.639, 0.0, 0.0], [0.0, 11.639, 0.0], [0.0, 0.0, 11.639]], "sites_fractional": [["O", 0.9131, 0.5, 0.5742], ["O", 0.1659, 0.8342, 0.7514], ["Sr", 0.5376, 0.1051, 0.7255], ["Ta", 0.1274, 0.7595, 0.6158], ["O", 0.6142, 0.4498, 0.053], ["O", 0.2742, 0.7286, 0.5508], ["O", 0.3714, 0.2375, 0.3529], ["O", 0.6958, 0.6658, 0.6672], ["Ta", 0.6596, 0.7749, 0.81], ["Ta", 0.626, 0.424, 0.3968], ["O", 0.4632, 0.1186, 0.2094], ["Ta", 0.5763, 0.5437, 0.6997], ["O", 0.07, 0.3386, 0.4824], ["Sr", 0.4494, 0.5481, 0.1719], ["O", 0.0622, 0.5593, 0.3731], ["O", 0.0917, 0.0544, 0.6859], ["Ta", 0.7471, 0.4927, 0.1277], ["O", 0.6883, 0.1123, 0.1144], ["O", 0.1333, 0.5909, 0.6337], ["O", 0.3239, 0.3005, 0.8659], ["Ta", 0.7792, 0.0291, 0.2431], ["O", 0.8121, 0.3582, 0.1676], ["O", 0.246, 0.6202, 0.1195], ["Ta", 0.6995, 0.7935, 0.1254], ["Ta", 0.8659, 0.6215, 0.715], ["O", 0.685, 0.1076, 0.3527], ["Sr", 0.7696, 0.3268, 0.9017], ["O", 0.4719, 0.735, 0.419], ["O", 0.2686, 0.413, 0.2493], ["O", 0.5405, 0.4204, 0.7988], ["O", 0.765, 0.4713, 0.7373], ["O", 0.1609, 0.2325, 0.2939], ["Sr", 0.259, 0.6566, 0.9105], ["Ta", 0.0721, 0.1971, 0.6111], ["Ta", 0.3674, 0.6124, 0.4691], ["O", 0.8414, 0.5107, 0.9929], ["O", 0.1942, 0.2744, 0.0647], ["Ta", 0.0668, 0.4991, 0.5189], ["O", 0.4772, 0.5019, 0.3986], ["O", 0.8566, 0.935, 0.3632], ["Ta", 0.2421, 0.3068, 0.4196], ["Ta", 0.0098, 0.9689, 0.399], ["Ta", 0.3493, 0.9204, 0.052], ["Ta", 0.1909, 0.9988, 0.8115], ["O", 0.6528, 0.806, 0.9737], ["O", 0.8164, 0.9116, 0.1257], ["O", 0.2081, 0.919, 0.9642], ["O", 0.9621, 0.7236, 0.6305], ["O", 0.7842, 0.6643, 0.1477], ["O", 0.3329, 0.0359, 0.7738], ["O", 0.5557, 0.7303, 0.1906], ["O", 0.2291, 0.204, 0.5406], ["O", 0.6845, 0.5227, 0.2878], ["O", 0.2535, 0.4599, 0.4879], ["Ta", 0.5412, 0.1453, 0.0683], ["Sr", 0.0562, 0.0358, 0.0879], ["O", 0.1247, 0.2879, 0.7344], ["O", 0.2632, 0.0711, 0.1296], ["Ta", 0.4494, 0.369, 0.9296], ["O", 0.5718, 0.2307, 0.9291], ["O", 0.9213, 0.2617, 0.6339], ["O", 0.3681, 0.8734, 0.2096], ["O", 0.7713, 0.3416, 0.4483], ["O", 0.4422, 0.5718, 0.6194], ["O", 0.5401, 0.6617, 0.8143], ["O", 0.4738, 0.016, 0.9972], ["O", 0.5203, 0.1785, 0.5314], ["O", 0.967, 0.5471, 0.8078], ["O", 0.91, 0.1143, 0.2205], ["O", 0.1569, 0.4649, 0.9157], ["O", 0.1302, 0.122, 0.901], ["O", 0.3975, 0.7904, 0.9903], ["O", 0.9877, 0.3233, 0.9373], ["O", 0.7043, 0.2495, 0.6981], ["O", 0.0831, 0.8662, 0.5013], ["Ta", 0.4943, 0.8458, 0.3056], ["Ta", 0.2923, 0.2182, 0.1795], ["O", 0.6335, 0.452, 0.5649], ["O", 0.6438, 0.9045, 0.2515], ["O", 0.2779, 0.6288, 0.3377], ["Ta", 0.5264, 0.1449, 0.3818], ["O", 0.0141, 0.1157, 0.4652], ["Ta", 0.7849, 0.353, 0.6148], ["Ta", 0.1419, 0.2994, 0.9025], ["O", 0.4275, 0.2845, 0.0855], ["Sr", 0.942, 0.2943, 0.3101], ["O", 0.5769, 0.2992, 0.3157], ["O", 0.3953, 0.5063, 0.9756], ["O", 0.6224, 0.9104, 0.7478], ["O", 0.8213, 0.7366, 0.8242], ["Ta", 0.0098, 0.5248, 0.9762], ["O", 0.4848, 0.9816, 0.3947], ["O", 0.0925, 0.9556, 0.2715], ["O", 0.0429, 0.4871, 0.1427], ["Ta", 0.1732, 0.541, 0.2291], ["O", 0.0551, 0.6698, 0.9815]]}, "structure_after_r2scan": {"lattice_angstrom": [[11.539, 0.208, 0.005], [0.208, 11.472, 0.14], [0.005, 0.14, 11.643]], "sites_fractional": [["O", 0.9077, 0.5055, 0.5699], ["O", 0.1649, 0.8332, 0.7531], ["Sr", 0.5322, 0.1225, 0.726], ["Ta", 0.1242, 0.7657, 0.6153], ["O", 0.6019, 0.4476, 0.0512], ["O", 0.2692, 0.7292, 0.5464], ["O", 0.3742, 0.2432, 0.3421], ["O", 0.6908, 0.6744, 0.6633], ["Ta", 0.657, 0.7806, 0.8102], ["Ta", 0.6227, 0.4185, 0.3924], ["O", 0.4623, 0.1051, 0.2112], ["Ta", 0.5774, 0.5462, 0.6997], ["O", 0.072, 0.3534, 0.4689], ["Sr", 0.4308, 0.5787, 0.1616], ["O", 0.0575, 0.5953, 0.3803], ["O", 0.0995, 0.0587, 0.6857], ["Ta", 0.7383, 0.484, 0.123], ["O", 0.6944, 0.1021, 0.124], ["O", 0.1312, 0.5911, 0.6391], ["O", 0.3284, 0.3027, 0.8679], ["Ta", 0.7838, 0.0164, 0.2571], ["O", 0.8072, 0.3446, 0.1572], ["O", 0.2206, 0.6431, 0.1183], ["Ta", 0.7103, 0.7884, 0.1279], ["Ta", 0.8611, 0.6268, 0.7056], ["O", 0.6894, 0.1002, 0.3612], ["Sr", 0.7713, 0.3207, 0.8959], ["O", 0.4799, 0.7278, 0.4246], ["O", 0.2443, 0.4287, 0.2562], ["O", 0.5422, 0.4218, 0.8032], ["O", 0.7601, 0.4751, 0.7332], ["O", 0.166, 0.2271, 0.2915], ["Sr", 0.2449, 0.6664, 0.9093], ["Ta", 0.0823, 0.2014, 0.605], ["Ta", 0.3634, 0.6109, 0.4662], ["O", 0.8292, 0.5055, 0.9859], ["O", 0.2008, 0.2728, 0.0619], ["Ta", 0.0643, 0.5128, 0.5184], ["O", 0.4697, 0.4929, 0.3939], ["O", 0.865, 0.9221, 0.3772], ["Ta", 0.2444, 0.3192, 0.4088], ["Ta", 0.0156, 0.9783, 0.3881], ["Ta", 0.3563, 0.9079, 0.0588], ["Ta", 0.1958, 0.9975, 0.8135], ["O", 0.6616, 0.8045, 0.9756], ["O", 0.8301, 0.9038, 0.1332], ["O", 0.2176, 0.9045, 0.9635], ["O", 0.9593, 0.7269, 0.6181], ["O", 0.7928, 0.6523, 0.1461], ["O", 0.3384, 0.0345, 0.7783], ["O", 0.5662, 0.7317, 0.1935], ["O", 0.2373, 0.2154, 0.5354], ["O", 0.6829, 0.5176, 0.2838], ["O", 0.2509, 0.4705, 0.487], ["Ta", 0.5459, 0.1352, 0.071], ["Sr", 0.0469, 0.9925, 0.085], ["O", 0.1308, 0.29, 0.7337], ["O", 0.2586, 0.0557, 0.1276], ["Ta", 0.4502, 0.372, 0.936], ["O", 0.5757, 0.2222, 0.9318], ["O", 0.9297, 0.269, 0.6309], ["O", 0.3744, 0.8678, 0.2199], ["O", 0.7732, 0.3363, 0.4448], ["O", 0.4411, 0.5704, 0.6187], ["O", 0.5402, 0.6647, 0.814], ["O", 0.4812, 0.0016, 0.0052], ["O", 0.5185, 0.1914, 0.5262], ["O", 0.9589, 0.5491, 0.8055], ["O", 0.927, 0.0925, 0.2453], ["O", 0.1498, 0.4687, 0.9192], ["O", 0.1312, 0.1179, 0.9055], ["O", 0.403, 0.7672, 0.0125], ["O", 0.9877, 0.3227, 0.9371], ["O", 0.7096, 0.2498, 0.695], ["O", 0.0843, 0.885, 0.5084], ["Ta", 0.5041, 0.8432, 0.3148], ["Ta", 0.2907, 0.2018, 0.177], ["O", 0.6357, 0.4575, 0.5588], ["O", 0.6593, 0.8937, 0.2647], ["O", 0.2812, 0.6395, 0.3304], ["Ta", 0.5269, 0.1445, 0.3811], ["O", 0.0247, 0.1245, 0.4632], ["Ta", 0.7864, 0.3562, 0.6095], ["Ta", 0.1434, 0.2996, 0.9001], ["O", 0.4287, 0.2741, 0.0857], ["Sr", 0.9451, 0.2906, 0.3049], ["O", 0.5835, 0.2929, 0.3075], ["O", 0.382, 0.508, 0.9768], ["O", 0.6144, 0.921, 0.7523], ["O", 0.8215, 0.7478, 0.8123], ["Ta", 0.9992, 0.528, 0.9749], ["O", 0.4912, 0.9795, 0.4034], ["O", 0.1032, 0.9301, 0.27], ["O", 0.0277, 0.4995, 0.1473], ["Ta", 0.153, 0.5638, 0.233], ["O", 0.0331, 0.6775, 0.976]]}, "run_times": ["r²SCAN and HSE06 on the channel's crystal in our DFT code (4 atoms): 11 s on 16 vCPUs (Intel Xeon).", "melt, quench and vibrations of the glass with PET-MAD, 6 runs (96 atoms): 1,939 to 2,238 s each on 4 vCPUs (AMD EPYC).", "r²SCAN relaxation of the glass in our DFT code, 6 runs (96 atoms): 175 to 608 s each on 16 vCPUs (AMD EPYC, Intel Xeon).", "levels of the glass in our DFT code, once with HSE06 and twice with dielectric-dependent PBE0, 6 runs (96 atoms): 215 to 542 s each on 16 vCPUs (AMD EPYC, Intel Xeon).", "melt and quench of the insulator on the channel with PET-MAD, 10 runs (273 atoms): 1,073 to 4,986 s each on 16 vCPUs (AMD EPYC).", "r²SCAN relaxation of the stack in our DFT code, 10 runs (363 atoms): 387 to 642 s each on 16 vCPUs (AMD EPYC, Intel Xeon)."]}